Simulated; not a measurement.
{"formula": "Co2MnSi", "space_group": "Fm-3m", "property": "relaxed structure and ground state", "method": {"name": "vdW-DF-cx", "program": "VASP 6.6.1", "in_general": "The crystal is relaxed with density functional theory in VASP, a plane-wave PAW code, using vdW-DF-cx, a nonlocal van der Waals functional, with spin. DFT starts from a learned potential's guess (PET-MAD or PET-OMat) where that lies near the starting structure, and from the starting structure too where the guess goes far. A few collinear magnetic orders are tried wherever a moment survives, and the relaxation keeps the starting symmetry unless such an order lowers it. All this is at 0 K, for perfectly ordered crystals, without zero-point energy, spin–orbit coupling or a Hubbard U. VASP gives the energies, forces and stresses, and our own optimiser moves the atoms and the cell, with the stress corrected for the finite cutoff.", "caveats": ["This functional's exchange is a GGA's, which makes a magnetic insulator's gap far too narrow, or closes it. In our test rev-vdW-DF2 gave NiCl₂ 1.0 eV, where HSE06 gave 4.2."]}, "notes": ["This functional's exchange is a GGA's, which makes a magnetic insulator's gap far too narrow, or closes it. In our test rev-vdW-DF2 gave NiCl₂ 1.0 eV, where HSE06 gave 4.2."], "structure": {"cell": {"a": 5.576}, "sites": [["Co", "8c", 0.25, 0.25, 0.25], ["Mn", "4a", 0, 0, 0], ["Si", "4b", 0.5, 0.5, 0.5]], "relaxed_in": "vdW-DF-cx", "starting_structure": "a calculated one from the Materials Project", "before_relaxation": {"space_group": "Fm-3m", "cell": {"a": 5.585}, "sites": [["Co", "8c", 0.25, 0.25, 0.25], ["Mn", "4a", 0, 0, 0], ["Si", "4b", 0.5, 0.5, 0.5]]}}, "values": {"volume_Å3_per_atom": 10.83, "density_g_per_cm3": 7.7, "formation_energy_eV_per_atom": -0.452, "band_gap_eV": 0.0, "magnetic_order": "ferromagnetic", "net_spin_moment_μB_per_formula_unit": 5.0, "largest_atomic_spin_moment_μB": 2.87}, "notes_on_the_results": {"notes": ["Relaxed Co₂MnSi: space group Fm-3m, 4 atoms in the primitive cell, 10.83 Å³ per atom, 7.70 g/cm³", "Neighbours: Co has 4 Si at 2.41 Å, 4 Mn at 2.41 Å and 6 Co at 2.79 Å. Mn has 8 Co at 2.41 Å and 6 Si at 2.79 Å. Si has 8 Co at 2.41 Å and 6 Mn at 2.79 Å. The shortest Mn–Mn distance is 3.94 Å and Si–Si 3.94 Å.", "Formation energy: −0.452 eV per atom, from ferromagnetic hcp Co (space group P6_3/mmc), antiferromagnetic fcc Mn (space group Fm-3m, not its usual form) and Si (space group Fd-3m).", "Magnetism: ferromagnetic, with a net moment of 5.00 μB per formula unit (μ₀M = 1.345 T). The moments within atomic spheres, whose radii are about 0.4 of each atom's shortest bond and so grow with it, are Co 1.07, Mn 2.87, Si −0.04 μB.", "This is the lowest state found from nine collinear starts. On the structure relaxed from parallel spins, rougher runs with fewer k-points give the states these energies in meV per Co or Mn atom, by the share of pairs that are opposed: parallel, 0; 1/4 of Co–Mn at 2.41 Å, 1/3 of Co–Co at 2.79 Å and half of Mn–Mn at 3.94 Å (0.8 μB on Co), +108; 1/4 of Co–Mn at 2.41 Å, half of Co–Co at 2.79 Å and half of Mn–Mn at 3.94 Å (0.6 μB on Co), +130. With each relaxed and with the full k-points, the best other state of this shape lies 129 meV per Co or Mn atom higher. One opposed order ends in a cell of another shape, which differs from this one by a strain of up to 14%, and lies 83 meV per Co or Mn atom above this state. That isn't a coupling of the spins, and isn't counted as one. An order that turns over less often, as with two layers up and two down, or unevenly, as with one spin in four, lies closer to parallel spins, at +108 meV per Co or Mn atom in the rougher runs, but isn't counted as the best other state. The list leaves out further states, from +138 up.", "Band gap (vdW-DF-cx): none, so it is a metal. Its electrons could fill whole bands, but these overlap the next by at least 1.60 eV. The density of states at the Fermi level, averaged over about 0.1 eV, is 0.29 per eV per atom. Its spin polarisation is 100%, in favour of the majority spin. It is a half-metal: the minority spin has a gap of 0.75 eV, with the Fermi level 0.38 eV above the gap's lower edge."]}, "run_times": {"this_calculation": ["VASP, vdW-DF-cx single point, 12 runs: from 20 s (4 atoms, 5×5×5 k-mesh, spin-polarised, light settings) to 3.7 min (8 atoms, 500 k-points, spin-polarised) on 16 vCPUs, summing to 22 min.", "VASP, vdW-DF-cx single point (16 atoms, 128 k-points, spin-polarised, light settings): 5.0 min on 32 vCPUs (AMD EPYC).", "The learned potential PET-OMat, finite-difference Hessian to precondition DFT's relaxation, 7 runs: from 9 s (4 atoms) to 13 s (8 atoms) on 4 vCPUs (AMD EPYC), summing to 70 s.", "VASP, vdW-DF-cx relaxation, 7 runs (spin-polarised): from 75 s (4 atoms, 432 k-points, 3 steps) to 8.1 min (8 atoms, 512 k-points, 4 steps) on 16 vCPUs, summing to 38 min.", "VASP, vdW-DF-cx single point with band energies (4 atoms, 14×14×14 k-mesh, bands at 107 k-points, spin-polarised): 1.9 min on 16 vCPUs (AMD EPYC).", "Together these used 19 vCPU-hours."]}}